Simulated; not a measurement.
{"formula": "Ca2Au3Si", "space_group": "Cm", "property": "electric field gradients and quadrupole couplings", "method": {"name": "r²SCAN", "program": "dft", "known_error": "These runs use's own PAW data, which differ from the ground state's."}, "notes": ["The gradients are for atoms at rest. Vzz is the tensor's principal value of largest size. A coupling is the size of eQVzz/h, for the isotope's tabulated quadrupole moment Q (Stone, IAEA, INDC(NDS)-0833, 2021). A site's number counts its element's sites in the structure's order.", "Spin–orbit coupling is left out, which can move the gradients at and beside Au. In our tests it moved some heavy elements' by next to nothing, and Bi's in Bi₂Se₃ by over half."], "caution": "Some of these results are doubtful; see the notes after them.", "values": {"sites": {"Ca1": {"Vzz_1e21_V_per_m2": 0.64, "asymmetry": 0.23, "isotope": "43Ca", "quadrupole_coupling_size_MHz": 0.629, "highest_NQR_line_MHz": 0.134}, "Ca2": {"Vzz_1e21_V_per_m2": 0.23, "asymmetry": 0.39, "isotope": "43Ca", "quadrupole_coupling_size_MHz": 0.222, "highest_NQR_line_MHz": 0.047}, "Au1": {"Vzz_1e21_V_per_m2": -38.8, "asymmetry": 0.71, "Vzz_axis": "along b", "isotope": "197Au", "quadrupole_coupling_size_MHz": 513, "highest_NQR_line_MHz": 277}, "Au2": {"Vzz_1e21_V_per_m2": -26.6, "asymmetry": 0.78, "Vzz_axis": "towards a neighbouring Si", "isotope": "197Au", "quadrupole_coupling_size_MHz": 352, "highest_NQR_line_MHz": 193}, "Au3": {"Vzz_1e21_V_per_m2": -7.78, "asymmetry": 0.78, "Vzz_axis": "at 14° to its shortest bond (to Si)", "isotope": "197Au", "quadrupole_coupling_size_MHz": 103, "highest_NQR_line_MHz": 56.4}, "Si": {"Vzz_1e21_V_per_m2": 1.73, "asymmetry": 0.69}}}, "structure": {"cell": {"a": 10.624, "b": 4.505, "c": 7.269, "beta": 132.93}, "sites": [["Ca", "2a", 0, 0, 0], ["Ca", "2a", 0.0984, 0, 0.581], ["Au", "2a", 0.3619, 0, 0.1546], ["Au", "2a", 0.424, 0, 0.6424], ["Au", "2a", 0.7145, 0, 0.386], ["Si", "2a", 0.7291, 0, 0.0433]], "relaxed_in": "r²SCAN", "starting_structure": "a guess, made by putting other elements into another crystal's structure, and relaxing or resizing it with learned potentials"}, "ground_state": {"method": "r²SCAN", "program": "dft", "energy_above_hull_meV_per_atom": 0, "magnetic_order": "none"}, "notes_on_the_results": {"notes": ["By Löwdin's projections in the DFT code, Au1's d orbitals hold 9.62 electrons, and dxy + dx²−y² − (dxz + dyz)/2 − dz² is +0.10, with z along the axis of Vzz; Au2's d orbitals hold 9.67 electrons, and dxy + dx²−y² − (dxz + dyz)/2 − dz² is +0.07, with z along the axis of Vzz; Au3's d orbitals hold 9.68 electrons, and dxy + dx²−y² − (dxz + dyz)/2 − dz² is +0.04, with z along the axis of Vzz. These counts move charge from anions to cations, so they compare only between sites with like neighbours, and to about 0.03 electron. A positive imbalance makes Vzz more positive, but uneven p orbitals, which aren't counted, often outweigh it.", "The gradient at Au1, Au2 and Au3 is less sure than the known error says. Those of linear gold(I) were 11 to 38% too small, and those of square-planar gold(III) up to 1.9 mm/s off, most of all where the measured one is near zero.", "At Ca1, Ca2 and Si, a coarser mesh of k-points may change the gradient by up to a quarter, or by 0.04 × 10²¹ V/m² where it is small.", "The remaining notes are on the crystal's structure and ground state.", "Learned potentials relaxed some other structures of this formula and put them higher, and DFT didn't calculate them, so one may still be lower."]}, "run_times": {"this_property": ["r²SCAN single point with electric field gradients (6 atoms, 3,240 k-points): 2.3 min on 4 vCPUs (Intel Xeon).", "r²SCAN single point with electric field gradients on a coarser k-mesh as a check (6 atoms, 1,440 k-points): 1.9 min on 4 vCPUs (Intel Xeon).", "r²SCAN single point (6 atoms, 768 k-points): 50 s on 4 vCPUs (AMD EPYC).", "Together these used 20 vCPU-minutes."]}}